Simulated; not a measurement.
{"formula": "Mg14CdZnO16", "space_group": "P4/mmm", "property": "Raman spectrum", "method": {"name": "harmonic modes at Γ, from force constants, Born charges and Raman tensors by perturbation theory in r²SCAN, with Placzek's formula for a powder's areas at 532 nm and 300 K, off resonance", "program": "The DFT code, with our own scripts for the modes, their symmetries and their areas", "known_error": "In our tests on 40 insulators, half of 110 measured Raman lines were met within 1.4%, and nine in ten within 7%; the line of largest area was the one that is measured strongest in 8 of 10 crystals (whose spectra we took from memory), and no efficiency was set against a measured one."}, "notes": ["Strongest means of largest area. Widths aren't calculated, and a narrow line may stand taller.", "Only a few kinds of bond are examined in naming a mode's motion, so it may also stretch others.", "The remaining notes are on the crystal's structure and ground state.", "The gap in r²SCAN is typically 20 to 30% too narrow, by our tests."], "caution": "Some of these results are doubtful; see the notes after them.", "values": {"lines_allowed_by_symmetry": 24, "strongest_line_cm-1": 646, "strongest_line_percent_of_area": 28, "strongest_line_efficiency_1e-9_per_cm_per_sr": 4.2, "total_efficiency_1e-9_per_cm_per_sr": 15, "lines": [{"frequency_cm-1": 202, "symmetry": "B2g", "area_percent_of_strongest": "<1", "kinetic_energy_and_motion": "Mg 69%, O 31%"}, {"frequency_cm-1": 210, "symmetry": "Eg", "area_percent_of_strongest": "<1", "kinetic_energy_and_motion": "Mg 73%, O 27%"}, {"frequency_cm-1": 250, "symmetry": "B1g", "area_percent_of_strongest": 12, "kinetic_energy_and_motion": "Mg 94%"}, {"frequency_cm-1": 303, "symmetry": "B1g", "area_percent_of_strongest": 2, "kinetic_energy_and_motion": "Mg 69%, O 31%"}, {"frequency_cm-1": 308, "symmetry": "Eg", "area_percent_of_strongest": 2, "kinetic_energy_and_motion": "Mg 93%"}, {"frequency_cm-1": 313, "symmetry": "A1g", "area_percent_of_strongest": 8, "kinetic_energy_and_motion": "Mg 72%, O 28%"}, {"frequency_cm-1": 325, "symmetry": "A1g", "area_percent_of_strongest": "<1", "kinetic_energy_and_motion": "Mg 98%"}, {"frequency_cm-1": 334, "symmetry": "B1g", "area_percent_of_strongest": "<1", "kinetic_energy_and_motion": "Mg 98%"}, {"frequency_cm-1": 355, "symmetry": "B2g", "area_percent_of_strongest": 5, "kinetic_energy_and_motion": "Mg 92%"}, {"frequency_cm-1": 358, "symmetry": "Eg", "area_percent_of_strongest": "<1", "kinetic_energy_and_motion": "Mg 100%"}, {"frequency_cm-1": 365, "symmetry": "B2g", "area_percent_of_strongest": 5, "kinetic_energy_and_motion": "O 56%, Mg 44%; stretches Mg–O"}, {"frequency_cm-1": 373, "symmetry": "B1g", "area_percent_of_strongest": 32, "kinetic_energy_and_motion": "O 90%"}, {"frequency_cm-1": 379, "symmetry": "Eg", "area_percent_of_strongest": 1, "kinetic_energy_and_motion": "O 73%, Mg 27%; stretches Mg–O"}, {"frequency_cm-1": 403, "symmetry": "B2g", "area_percent_of_strongest": 9, "kinetic_energy_and_motion": "Mg 61%, O 39%; stretches Mg–O"}, {"frequency_cm-1": 409, "symmetry": "A1g", "area_percent_of_strongest": 35, "kinetic_energy_and_motion": "Mg 73%, O 27%"}, {"frequency_cm-1": 416, "symmetry": "Eg", "area_percent_of_strongest": 32, "kinetic_energy_and_motion": "O 93%; stretches Mg–O"}, {"frequency_cm-1": 454, "symmetry": "A1g", "area_percent_of_strongest": 7, "kinetic_energy_and_motion": "O 85%"}, {"frequency_cm-1": 466, "symmetry": "B2g", "area_percent_of_strongest": 1, "kinetic_energy_and_motion": "O 96%; stretches Mg–O"}, {"frequency_cm-1": 472, "symmetry": "Eg", "area_percent_of_strongest": "<1", "kinetic_energy_and_motion": "O 100%; stretches Mg–O"}, {"frequency_cm-1": 476, "symmetry": "B1g", "area_percent_of_strongest": 14, "kinetic_energy_and_motion": "O 95%"}, {"frequency_cm-1": 571, "symmetry": "B2g", "area_percent_of_strongest": 23, "kinetic_energy_and_motion": "O 70%, Mg 30%; stretches Mg–O"}, {"frequency_cm-1": 600, "symmetry": "A1g", "area_percent_of_strongest": 66, "kinetic_energy_and_motion": "O 75%, Mg 25%"}, {"frequency_cm-1": 637, "symmetry": "B1g", "area_percent_of_strongest": "<1", "kinetic_energy_and_motion": "O 77%, Mg 23%"}, {"frequency_cm-1": 646, "symmetry": "A1g", "area_percent_of_strongest": 100, "kinetic_energy_and_motion": "O 84%, Mg 16%"}], "optical_modes_by_where_symmetry_allows_them": {"Raman": "6A1g + 6B1g + 6B2g + 6Eg", "infrared": "11A2u + 19Eu", "neither Raman nor infrared": "6A2g + 2B1u + 6B2u"}, "mean_electronic_permittivity": 3.23}, "structure": {"cell": {"a": 8.503, "c": 4.259}, "sites": [["Mg", "2e", 0, 0.5, 0.5], ["Mg", "4k", 0.2526, 0.2526, 0.5], ["Mg", "4l", 0.2554, 0, 0], ["Mg", "4n", 0.2507, 0.5, 0], ["Cd", "1b", 0, 0, 0.5], ["Zn", "1d", 0.5, 0.5, 0.5], ["O", "1a", 0, 0, 0], ["O", "1c", 0.5, 0.5, 0], ["O", "2f", 0, 0.5, 0], ["O", "4j", 0.2499, 0.2499, 0], ["O", "4m", 0.265, 0, 0.5], ["O", "4o", 0.2495, 0.5, 0.5]], "relaxed_in": "r²SCAN", "starting_structure": "a calculated one from the Materials Project"}, "ground_state": {"method": "r²SCAN", "program": "dft", "energy_above_hull_meV_per_atom": 37, "magnetic_order": "none"}, "notes_on_the_results": {"notes": ["The line at 600 cm⁻¹ is 66% as strong as the strongest, so the calculation's error could make them change places.", "In the vibration at 646 cm⁻¹, with the largest move of an atom taken as 0.1 Å, the first-order changes of length include −0.03 to +0.10 Å for Mg–O (2.00 to 2.17 Å long, and changing most at 2.00) and −0.10 to 0.00 Å for Cd–O (2.13 to 2.25 Å long, and changing most at 2.25).", "For the three strongest lines, the sites with at least 15% of the kinetic energy are: O5 (72%) in the A1g line at 646 cm⁻¹; O6 (53%), Mg4 (18%) and O4 (17%) in the A1g line at 600 cm⁻¹; Mg3 (40%), Mg4 (33%) and O6 (20%) in the A1g line at 409 cm⁻¹. An element's sites are numbered in the structure's order.", "A separate calculation of its harmonic spectrum, by frozen waves, found no imaginary mode at its own wavevectors."]}, "run_times": {"this_property": ["r²SCAN DFPT Γ-point phonons, permittivity and Born charges with their ground state (32 atoms, 32 k-points, further k-points of its own for the field's response): 44 s on 16 vCPUs (AMD EPYC).", "r²SCAN DFPT Raman tensors and χ⁽²⁾ with their ground state (32 atoms, 16 k-points, 54-point k-mesh for the density and further k-points of its own for the field's response): 90 s on 16 vCPUs (Intel Xeon).", "Together these used 36 vCPU-minutes."]}}